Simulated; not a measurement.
{"formula": "Sn2Nb2O7", "space_group": "C2/m", "property": "Seebeck coefficient against doping and temperature", "of": {"carriers": "electrons"}, "method": {"name": "Boltzmann equation at a constant relaxation time, on HSE06's bands with spin–orbit coupling, as our own script fitted them to its levels and r²SCAN's", "program": "The DFT code and BoltzTraP2 26.3.1", "known_error": "In our only tests with gaps over 1 eV in r²SCAN, on three oxides and TiCoSb, whose gaps reach 2.2 eV, it fell short of all 14 measured coefficients, typically by a third."}, "notes": ["BoltzTraP2 interpolated the bands from 315 k-points that symmetry leaves distinct, and misses further points near the edges by about 1 meV.", "Each mass is that of one parabolic band with as many electrons and the same conductivity or Seebeck coefficient.", "The values without an axis are for grains of all orientations side by side. In so low a symmetry the axes are the conductivity's principal ones, which are found anew at each doping and temperature.", "While one sign of carrier conducts, the coefficient depends on how the relaxation time changes with energy, and not on its length. The second set of values has scattering in proportion to the density of states, which in doped crystals missed measurements by more, nearly always falling short, and sometimes had the wrong sign.", "Doping only moves the Fermi level in the static crystal's bands, which is crude at 10²¹ per cm³. Phonon drag and polarons are left out, and whether the crystal can be so doped or so heated isn't calculated.", "The remaining notes are on the crystal's structure and ground state.", "The gap in r²SCAN is typically 20 to 30% too narrow, by our tests."], "caution": "Some of these results are doubtful; see the notes after them.", "structure": {"cell": {"a": 8.043, "b": 7.209, "c": 5.433, "beta": 93.94}, "sites": [["Sn", "4g", 0, 0.2641, 0], ["Nb", "4i", 0.2417, 0, 0.5007], ["O", "2c", 0, 0, 0.5], ["O", "4i", 0.3871, 0, 0.7972], ["O", "8j", 0.1977, 0.3111, 0.7021]], "relaxed_in": "r²SCAN", "starting_structure": "a calculated one from the Alexandria database"}, "values": {"net_doping_per_cm3": [1e+18, 1e+19, 1e+20, 1e+21], "seebeck_coefficient_microvolt_per_K": {"300 K": [-595, -398, -214, -93], "600 K": [-721, -523, -329, -160], "900 K": [-783, -585, -388, -201]}, "seebeck_coefficient_with_scattering_by_density_of_states_microvolt_per_K": {"300 K": [-521, -324, -139, -13], "600 K": [-622, -424, -230, -65], "900 K": [-691, -492, -296, -116]}, "seebeck_coefficient_by_axis_microvolt_per_K": {"best conducting": {"300 K": [-602, -405, -221, -100], "600 K": [-727, -529, -335, -162], "900 K": [-785, -587, -390, -200]}, "second": {"300 K": [-591, -394, -208, -81], "600 K": [-712, -514, -320, -154], "900 K": [-781, -583, -386, -202]}, "third": {"300 K": [-590, -393, -209, -97], "600 K": [-721, -523, -330, -162], "900 K": [-783, -585, -388, -201]}}, "conductivity_over_relaxation_time_1e18_per_ohm_m_s": {"300 K": [0.022, 0.22, 2.2, 18], "600 K": [0.017, 0.17, 1.7, 14], "900 K": [0.013, 0.13, 1.3, 12]}, "conductivity_over_relaxation_time_by_axis_1e18_per_ohm_m_s": {"best conducting": {"300 K": [0.027, 0.27, 2.7, 24], "600 K": [0.022, 0.22, 2.2, 19], "900 K": [0.017, 0.17, 1.7, 15]}, "second": {"300 K": [0.024, 0.24, 2.4, 18], "600 K": [0.018, 0.18, 1.7, 14], "900 K": [0.013, 0.13, 1.3, 11]}, "third": {"300 K": [0.016, 0.16, 1.5, 12], "600 K": [0.012, 0.12, 1.2, 9.8], "900 K": [0.009, 0.09, 0.89, 7.9]}}, "fermi_level_above_the_conduction_band_bottom_eV": {"300 K": [-0.11, -0.05, 0.02, 0.13], "600 K": [-0.29, -0.18, -0.05, 0.09], "900 K": [-0.51, -0.33, -0.16, 0.04]}, "conductivity_mass_in_electron_masses": {"300 K": [1.3, 1.3, 1.3, 1.6], "600 K": [1.6, 1.6, 1.7, 2.0], "900 K": [2.2, 2.2, 2.2, 2.4]}, "seebeck_mass_in_electron_masses": {"300 K": [2.2, 2.2, 2.3, 3.3], "600 K": [2.9, 2.9, 3.0, 3.3], "900 K": [3.1, 3.1, 3.2, 3.2]}, "highest_power_factor_over_relaxation_time_1e10_W_per_m_K2_s": {"300 K": 15, "600 K": 37, "900 K": 47}, "doping_at_that_power_factor_per_cm3": {"300 K": 9e+20, "600 K": 1e+21, "900 K": 1e+21}, "seebeck_coefficient_at_that_power_factor_microvolt_per_K": {"300 K": -99, "600 K": -160, "900 K": -201}, "with_a_coefficient_of_at_least_100_microvolt_per_K": {"highest_power_factor_over_relaxation_time_1e10_W_per_m_K2_s": {"300 K": 15}, "doping_at_that_power_factor_per_cm3": {"300 K": 8e+20}, "seebeck_coefficient_at_that_power_factor_microvolt_per_K": {"300 K": -100}}, "gap_of_these_bands_eV": 2.51}, "ground_state": {"method": "r²SCAN", "program": "dft", "energy_above_hull_meV_per_atom": 100, "magnetic_order": "none"}, "notes_on_the_results": {"notes": ["The bands are r²SCAN's, corrected by a fit to HSE06's own levels at 46 k-points. Near the edges the fit misses a point that is left out of it by about 3 meV, on average.", "The bands have a gap of 2.51 eV, against a gap of 1.92 eV in r²SCAN with spin–orbit coupling.", "Within 0.3 eV of their bottom, the conduction bands have minima at a point near k = (0.36, 0, 0.21) (2 valleys), at the zone-boundary point k = (1, 0, −0.5) (one valley, 0.08 eV higher), at the zone-boundary point k = (0.5, 0.5, −0.5) (2 valleys, 0.11 eV higher), at the zone-boundary point k = (1, 0, 0) (one valley, 0.19 eV higher) and further off at other points. Here k is in the reciprocal axes of the conventional cell. Valleys with a barrier of under 15 meV between them count as one.", "The highest power factor is sought among the dopings of 10¹⁷ to 10²¹ per cm³ that give the coefficient the carriers' own sign, and leave the Fermi level within 0.5 eV of the gap. At 600 and 900 K it is still rising at one of those limits. At 300 K its coefficient is under 100 μV/K in size, so the carriers' own conduction of heat would leave a poor thermoelectric."]}, "run_times": {"this_property": ["r²SCAN+SOC single point with band energies, 6 runs (11 atoms, 72 k-points): from 9 s (bands at 10 k-points) to 27 s (bands at 115 k-points) on 16 vCPUs (AMD EPYC), summing to 99 s.", "Gaussian-process model of a hybrid's correction to the bands, 3 runs: 1 s each on 4 vCPUs (AMD EPYC), summing to 3 s.", "HSE06+SOC single point with band energies, 2 runs (11 atoms, 3×3×3 k-mesh, light settings): 63 s (bands at 16 k-points) and 68 s (bands at 20 k-points) on 16 vCPUs (AMD EPYC).", "BoltzTraP2, band interpolation and Boltzmann transport (11 atoms, 7 bands, 315 irreducible k-points): 6 s on 4 vCPUs (AMD EPYC).", "BoltzTraP2, band interpolation and search for valleys (11 atoms, 7 bands, 315 irreducible k-points): 3 s on 4 vCPUs (AMD EPYC).", "Together these used 62 vCPU-minutes."]}}